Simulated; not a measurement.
{"formula": "(O2)PbF5", "space_group": "P-1", "property": "orbital make-up of the electronic states", "method": {"name": "r²SCAN+rVV10, with Löwdin's projections of the states", "program": "our DFT code", "known_error": "In our tests on 61 crystals, our DFT code and VASP agreed within 0.05 eV on a centre and 1 point on a share nine times in ten, but another choice of orbitals often changes a share by 10 to 60% of itself, and typically moves a centre by 0.1 eV, or by 0.3 for an early metal's d and 0.7 for a metal's p."}, "notes": ["Our DFT code projects the states on free atoms' orbitals, made orthogonal by Löwdin's method, and our own script averages over energy, so counts and shares are approximate.", "A shell's centre is the mean energy of the middle 80% of its filled states, over all its element's atoms, and its marks are the means around their 10% and 90% points. Its count includes its share of the bonds, so a formally empty shell has one too.", "What a shell has below the lowest energy that is counted, as in the 2s bands of N, O and F, is left out, so its count can be short.", "Energies are from the valence-band top, and states are counted down to −12 eV, or −17 for Pb 6s. A shell may have gaps between its marks, so its centre is a mean and needn't be a level. Weight in a distant band can pull a mark far out, and the centre too.", "The shares of the highest filled and the lowest empty state are means over any states that are degenerate with them. Those within 0.3 eV can differ, since a flatter band nearby can outweigh that state.", "The rest of the states lies in shells that aren't named, such as most elements' outer s, or in no orbital, as between the atoms.", "These states are calculated without spin–orbit coupling, which would split Pb 6p.", "The remaining notes are on the crystal's structure and ground state.", "r²SCAN+rVV10 can choose the wrong magnetic order, or give one to a crystal that really has none."], "caution": "The crystal's structure or ground state is in some doubt; see the notes after the results.", "values": {"filled_shells": {"Pb 6s": {"electrons_per_atom": 0.8, "centre_eV": -6.16, "lower_mark_eV": -6.9, "upper_mark_eV": -4.7}, "Pb 6p": {"electrons_per_atom": 0.6, "centre_eV": -2.87, "lower_mark_eV": -4.3, "upper_mark_eV": -1.7}, "O 2p": {"electrons_per_atom": 3.4, "centre_eV": -6.55, "lower_mark_eV": -8.5, "upper_mark_eV": -0.4}, "F 2p": {"electrons_per_atom": 5.5, "centre_eV": -1.47, "lower_mark_eV": -3.4, "upper_mark_eV": -0.6}}, "shares_within_0.3_eV_of_the_valence_band_top_percent": {"O 2p": 79, "F 2p": 21}, "shares_within_0.3_eV_of_the_conduction_band_bottom_percent": {"O 2p": 77, "F 2p": 21, "Pb 6s": 1, "the rest": 1}, "shares_of_the_highest_filled_state_percent": {"O 2p": 71, "F 2p": 28, "the rest": 1}, "shares_of_the_lowest_empty_state_percent": {"O 2p": 74, "F 2p": 23, "Pb 6s": 3, "the rest": 1}, "other_spins_edge_below_the_valence_band_top_eV": 0.47, "other_spins_edge_above_the_conduction_band_bottom_eV": 0.58, "top_and_bottom_have_opposite_spins": false}, "structure": {"cell": {"a": 4.291, "b": 4.877, "c": 6.599, "alpha": 76.89, "beta": 72.1, "gamma": 67.46}, "sites": [["Pb", "1a", 0, 0, 0], ["O", "2i", 0.4947, 0.4001, 0.4722], ["F", "1d", 0.5, 0, 0], ["F", "2i", 0.0486, 0.2138, 0.6947], ["F", "2i", 0.2475, 0.6076, 0.8651]], "relaxed_in": "r²SCAN+rVV10", "starting_structure": "a calculated one from the Alexandria database"}, "ground_state": {"method": "r²SCAN+rVV10", "program": "our DFT code", "energy_above_hull_meV_per_atom": 6, "magnetic_order": "ferromagnetic", "kind_of_order_is_decided_in_this_method": false}, "notes_on_the_results": {"notes": ["The remaining notes are on the crystal's structure and ground state.", "The magnetic order is undecided, since the lowest states are too close to rank with confidence.", "The gap depends on the order: in r²SCAN+rVV10 and on the same k-points, another state, with opposed spins and no net moment, has a gap that is 0.07 eV wider.", "Where a spin is spread over several atoms, as here, the gap in r²SCAN+rVV10 was typically about half of HSE06's in our tests."]}, "run_times": {"this_property": ["Our DFT code, r²SCAN+rVV10 single point with density of states (8 atoms, 168 k-points, 1,755-point k-mesh for the density of states, spin-polarised): 81 s on 16 vCPUs (Intel Xeon)."]}}